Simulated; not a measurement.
{"formula": "K2MnS2", "space_group": "Ibam", "property": "infrared spectrum", "method": {"name": "r²SCAN+rVV10, from the harmonic vibrations at Γ and the Born charges, with those charges from Berry phases, and with the electronic permittivity in HSE06", "program": "dft", "known_error": "In our tests of r²SCAN on 200 measured infrared and Raman lines of 41 crystals, half of the frequencies were within 1.6% and nine in ten within 7%, soft ones worst, but no intensity was compared with a measurement; none of those tests was on a magnet."}, "notes": ["By symmetry, the optical modes are 4Ag + 5B1g + 3B2g + 3B3g, seen in Raman spectra alone; 2B1u + 4B2u + 4B3u, seen in infrared spectra alone; and 2Au, seen in neither.", "Only a few kinds of bond are examined in naming a mode's motion, so it may also stretch others.", "The lines are at their harmonic, transverse frequencies. Stability away from Γ wasn't calculated. Intensities are areas, averaged over directions and for a mole of the formula as it's written. A relative one has the largest as 100, and is null where symmetry forbids the line. Brackets give the direction of the field that is absorbed. Only the main shares of the kinetic energy are given.", "The remaining notes are on the crystal's structure and ground state.", "Without a U, the gap in r²SCAN+rVV10 of a compound with moments on an open d shell can be several times too narrow.", "r²SCAN+rVV10 can choose the wrong magnetic order, or give one to a crystal that really has none."], "caution": "Some of these results are doubtful; see the notes after them.", "structure": {"cell": {"a": 6.86, "b": 12.575, "c": 6.055}, "sites": [["K", "8j", 0.1564, 0.3527, 0], ["Mn", "4a", 0, 0, 0.25], ["S", "8j", 0.195, 0.1035, 0]], "relaxed_in": "r²SCAN+rVV10", "starting_structure": "a measured one from the Crystallography Open Database"}, "values": {"infrared_active_lines": 10, "strongest_line_cm-1": 257, "its_intensity_km_per_mol": 333, "total_intensity_km_per_mol": 955, "highest_polar_longitudinal_frequency_cm-1": 330, "lines": [{"frequency_cm-1": 92, "symmetry": "B3u (∥ a)", "relative_intensity": 0, "raman_active": false, "kinetic_energy": "K 82%"}, {"frequency_cm-1": 96, "symmetry": "B1g", "relative_intensity": null, "raman_active": true, "kinetic_energy": "S 68%, K 32%"}, {"frequency_cm-1": 99, "symmetry": "B3g", "relative_intensity": null, "raman_active": true, "kinetic_energy": "K 97%"}, {"frequency_cm-1": 110, "symmetry": "B2u (∥ b)", "relative_intensity": 4, "raman_active": false, "kinetic_energy": "K 83%"}, {"frequency_cm-1": 112, "symmetry": "B1g", "relative_intensity": null, "raman_active": true, "kinetic_energy": "K 93%"}, {"frequency_cm-1": 114, "symmetry": "Ag", "relative_intensity": null, "raman_active": true, "kinetic_energy": "K 93%"}, {"frequency_cm-1": 120, "symmetry": "B1u (∥ c)", "relative_intensity": 19, "raman_active": false, "kinetic_energy": "K 60%, Mn 25%, S 15%"}, {"frequency_cm-1": 121, "symmetry": "B2g", "relative_intensity": null, "raman_active": true, "kinetic_energy": "Mn 73%, S 24%"}, {"frequency_cm-1": 122, "symmetry": "Au", "relative_intensity": null, "raman_active": false, "kinetic_energy": "K 99%"}, {"frequency_cm-1": 128, "symmetry": "B1g", "relative_intensity": null, "raman_active": true, "kinetic_energy": "K 62%, S 28%"}, {"frequency_cm-1": 129, "symmetry": "Ag", "relative_intensity": null, "raman_active": true, "kinetic_energy": "K 72%, S 28%"}, {"frequency_cm-1": 131, "symmetry": "B2g", "relative_intensity": null, "raman_active": true, "kinetic_energy": "K 95%"}, {"frequency_cm-1": 132, "symmetry": "B3g", "relative_intensity": null, "raman_active": true, "kinetic_energy": "Mn 69%, S 31%"}, {"frequency_cm-1": 134, "symmetry": "B3u (∥ a)", "relative_intensity": 39, "raman_active": false, "kinetic_energy": "K 51%, S 46%"}, {"frequency_cm-1": 147, "symmetry": "B2u (∥ b)", "relative_intensity": 0, "raman_active": false, "kinetic_energy": "S 72%, Mn 15%"}, {"frequency_cm-1": 162, "symmetry": "B2u (∥ b)", "relative_intensity": 27, "raman_active": false, "kinetic_energy": "K 64%, S 29%"}, {"frequency_cm-1": 169, "symmetry": "Ag", "relative_intensity": null, "raman_active": true, "kinetic_energy": "S 66%, K 34%"}, {"frequency_cm-1": 178, "symmetry": "B3u (∥ a)", "relative_intensity": 0, "raman_active": false, "kinetic_energy": "S 54%, K 27%, Mn 19%"}, {"frequency_cm-1": 181, "symmetry": "B1g", "relative_intensity": null, "raman_active": true, "kinetic_energy": "Mn 58%, S 29%"}, {"frequency_cm-1": 250, "symmetry": "B2g", "relative_intensity": null, "raman_active": true, "kinetic_energy": "S 71%, Mn 26%", "motion": "stretches Mn–S"}, {"frequency_cm-1": 254, "symmetry": "Au", "relative_intensity": null, "raman_active": false, "kinetic_energy": "S 99%"}, {"frequency_cm-1": 254, "symmetry": "B3g", "relative_intensity": null, "raman_active": true, "kinetic_energy": "S 67%, Mn 31%", "motion": "stretches Mn–S"}, {"frequency_cm-1": 257, "symmetry": "B1u (∥ c)", "relative_intensity": 100, "raman_active": false, "kinetic_energy": "S 52%, Mn 47%", "motion": "stretches Mn–S"}, {"frequency_cm-1": 293, "symmetry": "B3u (∥ a)", "relative_intensity": 47, "raman_active": false, "kinetic_energy": "S 60%, Mn 39%", "motion": "stretches Mn–S"}, {"frequency_cm-1": 294, "symmetry": "B2u (∥ b)", "relative_intensity": 50, "raman_active": false, "kinetic_energy": "S 63%, Mn 36%", "motion": "stretches Mn–S"}, {"frequency_cm-1": 299, "symmetry": "Ag", "relative_intensity": null, "raman_active": true, "kinetic_energy": "S 100%", "motion": "stretches Mn–S"}, {"frequency_cm-1": 313, "symmetry": "B1g", "relative_intensity": null, "raman_active": true, "kinetic_energy": "S 69%, Mn 30%", "motion": "stretches Mn–S"}]}, "ground_state": {"method": "r²SCAN+rVV10", "program": "dft", "energy_above_hull_meV_per_atom": 0, "magnetic_order": "antiferromagnetic"}, "notes_on_the_results": {"notes": ["Those differ slightly, which adds to the error of any difference between the runs, and can by itself fail a check.", "The field's k-mesh was a little too coarse. So HSE06's response is corrected by half of the change that PBEsol+U shows from that mesh to a converged one, since HSE06's electronic permittivity changed by about that share in our tests. Uncorrected, the mean electronic permittivity is 3.51. In our tests HSE06's electronic permittivity was 5% below the measured one in MnO, and 7 to 25% below PBEsol+U's in four oxides.", "The Born charges, as means over directions and each element's atoms, are 1.13 for K, 1.39 for Mn and −1.83 for S. A line's dipole needn't follow from the mean Born charges, since their principal values run from 1.01 to 2.04 for Mn and from −2.21 to −1.18 for S."]}, "run_times": {"this_property": ["r²SCAN+rVV10 finite-difference Γ-point phonons with their ground state (10 atoms, 72 k-points, spin-polarised): 2.1 min on 16 vCPUs (AMD EPYC).", "r²SCAN+rVV10 single point with Berry-phase polarisation, 11 runs (10 atoms, 5×5×5 k-mesh, spin-polarised): 6 to 21 s each on 16 vCPUs (AMD EPYC), summing to 2.8 min.", "HSE06 single point (10 atoms, 16 k-points, spin-polarised): 24 s on 16 vCPUs (AMD EPYC).", "HSE06 DFPT permittivity and Born charges with their ground state (10 atoms, 16 k-points, spin-polarised): 14 min on 32 vCPUs (Intel Xeon).", "PBEsol+U single point, 2 runs (10 atoms, spin-polarised): 12 s (32 k-points) and 20 s (147 k-points) on 4 vCPUs (AMD EPYC).", "PBEsol+U single point with band energies (10 atoms, 147 k-points, bands at 63 k-points, spin-polarised): 10 s on 16 vCPUs (AMD EPYC).", "PBEsol+U single point with band energies, 2 runs (10 atoms, 147 k-points, spin-polarised): 23 s (bands at 10 k-points) and 24 s (bands at 11 k-points) on 4 vCPUs.", "PBEsol+U DFPT permittivity and Born charges with their ground state (10 atoms, 16 k-points, spin-polarised): 1.9 min on 4 vCPUs (Intel Xeon).", "PBEsol+U DFPT permittivity and Born charges with their ground state (10 atoms, 72 k-points, further k-points of its own for the field's response, spin-polarised): 25 s on 16 vCPUs (AMD EPYC).", "Together these used 9.0 vCPU-hours."]}}